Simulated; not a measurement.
{"formula": "MnO", "space_group": "R-3m", "property": "sound speeds, the Debye temperature, and rough estimates of the thermal conductivity", "method": {"name": "Christoffel's equation for sound, starting from the crystal as relaxed in optB88-vdW", "program": "VASP 6.6.1", "run_in": "optB88-vdW", "by_quantity": ["Debye temperature, longitudinal speed of sound, transverse speed of sound: optB88-vdW, from the elastic constants"], "in_general": "The elastic constants, from strained cells in the ground state's own method, give the speeds and the Debye temperature. Cahill's model gives the conductivity of a glass, and Slack's formula a rough one for the crystal, with no scattering calculated and the anharmonicity guessed from Poisson's ratio. In our test on 51 measured crystals, with r²SCAN's elastic constants, Slack's was typically off by a factor of 2.6, either way. The ground state's own program gives the stresses. Our own scripts fit the elastic constants to them, and apply the published formulas."}, "values": {"longitudinal_sound_speed_of_a_polycrystal_in_km/s": 6.34, "shear_sound_speed_of_a_polycrystal_in_km/s": 3.01, "Debye_mean_of_the_sound_speeds_in_km/s": 3.36, "highest_sound_speed_in_any_direction_in_km/s": 6.82, "lowest_sound_speed_in_any_direction_in_km/s": 2.55, "acoustic_impedance_of_a_polycrystal_in_MRayl": 34.7, "Debye_temperature_from_the_elastic_constants_in_K": 454, "least_lattice_thermal_conductivity_at_300_K_by_Cahill's_model_in_W/(m_K)": 1.17, "lattice_thermal_conductivity_at_300_K_by_Slack's_formula_in_W/(m_K)": 9.8}, "structure": {"cell": {"a": 3.169, "c": 7.419}, "sites": [["Mn", "3a", 0, 0, 0], ["O", "3b", 0, 0, 0.5]], "relaxed_in": "optB88-vdW", "starting_structure": "a measured one from the Crystallography Open Database"}, "notes_on_the_results": {"notes": ["Sound, from the elastic constants by VASP's optB88-vdW: in a polycrystal 6.34 km/s lengthwise and 3.01 in shear, from a bulk modulus of 154 GPa, a shear modulus of 49.6 GPa and a density of 5.48 g/cm³. Its acoustic impedance is 34.7 MRayl.", "The three waves' speeds in km/s are 6.79, 3.41 and 2.55 along a; 6.06, 2.69 and 2.69 along c. Over all directions they range from 2.55 to 6.82.", "Debye temperature: 454 K, from a mean speed of 3.36 km/s, which is over the single crystal's directions and weights the slowest waves most.", "Cahill's model gives 1.17 W/(m K) at 300 K for the conductivity that its lattice would have as a glass, which is roughly the least that it could have.", "Slack's formula gives 9.8 W/(m K) at 300 K, for 2 atoms in the primitive cell and a Grüneisen parameter of 2.17, which is only guessed from Poisson's ratio, 0.35. No scattering of phonons was calculated."]}, "run_times": {"this_calculation": ["The learned potential PET-OMat, finite-difference Hessian to precondition DFT's relaxation, 5 runs (4 atoms): 2 to 3 s each on 4 vCPUs (AMD EPYC), summing to 11 s.", "VASP, optB88-vdW relaxation in a fixed cell for the elastic constants, 5 runs (4 atoms, 500 k-points, spin-polarised, 1 step): 48 to 92 s each on 16 vCPUs (AMD EPYC), summing to 5.5 min.", "Together these used 88 vCPU-minutes."]}}